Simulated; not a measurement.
{"formula": "BiSbS3", "space_group": "C2/m", "property": "orbital make-up of the electronic states", "method": {"name": "r²SCAN+rVV10, with Löwdin's projections of the states", "program": "our DFT code", "known_error": "In our tests on 61 crystals, our DFT code and VASP agreed within 0.05 eV on a centre and 1 point on a share nine times in ten, but another choice of orbitals often changes a share by 10 to 60% of itself, and typically moves a centre by 0.1 eV, or by 0.3 for an early metal's d and 0.7 for a metal's p."}, "notes": ["Our DFT code projects the states on free atoms' orbitals, made orthogonal by Löwdin's method, and our own script averages over energy, so counts and shares are approximate.", "A shell's centre is the mean energy of the middle 80% of its filled states, over all its element's atoms, and its marks are the means around their 10% and 90% points. Its count includes its share of the bonds, so a formally empty shell has one too.", "Energies are from the valence-band top, and states are counted down to −17 eV. A shell may have gaps between its marks, so its centre is a mean and needn't be a level. Weight in a distant band can pull a mark far out, and the centre too.", "The shares of the highest filled and the lowest empty state are means over any states that are degenerate with them. Those within 0.3 eV can differ, since a flatter band nearby can outweigh that state.", "The rest of the states lies in shells that aren't named, such as most elements' outer s, or in no orbital, as between the atoms.", "These states are calculated without spin–orbit coupling, which would split Bi 6p and Sb 5p.", "The remaining notes are on the crystal's structure and ground state.", "Without spin–orbit coupling, a narrow gap in r²SCAN+rVV10 of a compound of Sb, Te, Hg or Tl can be too wide as well as too narrow."], "caution": "The crystal's structure or ground state is in some doubt; see the notes after the results.", "values": {"filled_shells": {"Bi 6s": {"electrons_per_atom": 1.9, "centre_eV": -10.47, "lower_mark_eV": -14.1, "upper_mark_eV": -3.7}, "Bi 6p": {"electrons_per_atom": 2.2, "centre_eV": null, "lower_mark_eV": null, "upper_mark_eV": -2.0}, "Sb 5s": {"electrons_per_atom": 1.8, "centre_eV": -8.76, "lower_mark_eV": -13.9, "upper_mark_eV": -1.6}, "Sb 5p": {"electrons_per_atom": 2.4, "centre_eV": null, "lower_mark_eV": null, "upper_mark_eV": -1.8}, "S 3p": {"electrons_per_atom": 4.6, "centre_eV": -2.74, "lower_mark_eV": -5.9, "upper_mark_eV": -1.0}}, "shares_within_0.3_eV_of_the_valence_band_top_percent": {"S 3p": 74, "Sb 5s": 15, "Sb 5p": 3, "Bi 6p": 2, "Bi 6s": 2, "the rest": 3}, "shares_within_0.3_eV_of_the_conduction_band_bottom_percent": {"Sb 5p": 33, "S 3p": 28, "Bi 6p": 20, "Sb 5s": 4, "the rest": 14}, "shares_of_the_highest_filled_state_percent": {"S 3p": 70, "Sb 5s": 19, "Bi 6s": 5, "Sb 5p": 1, "Bi 6p": 1, "the rest": 4}, "shares_of_the_lowest_empty_state_percent": {"Sb 5p": 33, "S 3p": 30, "Bi 6p": 19, "Sb 5s": 4, "the rest": 14}}, "structure": {"cell": {"a": 17.034, "b": 3.859, "c": 7.879, "beta": 99.75}, "sites": [["Bi", "4i", 0.2234, 0, 0.2393], ["Sb", "4i", 0.4461, 0, 0.3], ["S", "4i", 0.0275, 0, 0.2209], ["S", "4i", 0.1825, 0, 0.5975], ["S", "4i", 0.3396, 0, 0.0383]], "relaxed_in": "r²SCAN+rVV10", "starting_structure": "a calculated one from the Alexandria database"}, "ground_state": {"method": "r²SCAN+rVV10", "program": "our DFT code", "energy_above_hull_meV_per_atom": 89, "magnetic_order": "none"}, "notes_on_the_results": {"notes": ["Part of Bi 6p lies far down, among the s bands, which pull its lower mark down to −12.7 eV, and can pull its centre too, which comes out at −4.74 eV, so neither is given as a value.", "Part of Sb 5p lies far down, among the s bands, which pull its lower mark down to −12.6 eV, and can pull its centre too, which comes out at −4.79 eV, so neither is given as a value.", "The remaining notes are on the crystal's structure and ground state.", "Another structure of this formula, one from the Materials Project in space group Pnma, lies 87 meV per atom below the crystal."]}, "run_times": {"this_property": ["Our DFT code, r²SCAN+rVV10 single point with density of states (10 atoms, 256 k-points, 1,575-point k-mesh for the density of states): 41 s on 16 vCPUs (AMD EPYC)."]}}